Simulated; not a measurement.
{"formula": "KCuZrS3", "space_group": "Cmcm", "property": "phonon spectrum", "method": {"name": "harmonic phonons by finite displacements in r²SCAN", "program": "The DFT code for the forces and phonopy 4.13 for the interpolation, with our own scripts for the force constants and sums", "known_error": "In our tests of r²SCAN on insulators without moments, the highest optical frequency at Γ, without any longitudinal shift, was typically 1.3% from the measured one (91 crystals) and the entropy at 298 K 1.2% (62), with nine in ten within about 6 and 4%, but one soft polar mode was 30% too low."}, "notes": ["The force constants are from frozen waves at 6 distinct wavevectors, on a superlattice that is at least 7 Å across.", "The LO–TO splitting is from Born charges and ε∞ found by perturbation theory with r²SCAN.", "On a superlattice under 10 Å across the displacements may be off by 5% or more, since it has few of the long waves on which they rest.", "The sums over the modes are given whether or not the crystal survives to each temperature, and leave out anharmonicity and thermal expansion.", "An instability between the calculated wavevectors could be missed, as could a weak one to a uniform strain.", "The Debye temperature is that of a Debye spectrum with the same mean frequency, and can lie far from the usual one, which rests on the sound waves.", "The dispersion's lines are in the reciprocal axes of the conventional cell, and run from Γ up to the wave that doubles the primitive cell. A point with * is interpolated, which is least sure for the lowest branches, and can make a real mode imaginary. At ζ = 0 the longitudinal modes have their shift for that direction. On a superlattice under 10 Å across, a low mode with * can be off by half or more, as one was in our test of HfVGe.", "Wavevectors q are in the reciprocal axes of the conventional cell. After ≡ comes the shortest equivalent one.", "The remaining notes are on the crystal's structure and ground state.", "r²SCAN puts Cu's and Ag's filled d levels too high, so such a compound's gap is typically 0.6 to 1.1 eV too narrow, and can close."], "structure": {"cell": {"a": 3.753, "b": 14.108, "c": 9.807}, "sites": [["K", "4c", 0, 0.2557, 0.25], ["Cu", "4c", 0, 0.5342, 0.25], ["Zr", "4a", 0, 0, 0], ["S", "4c", 0, 0.9368, 0.25], ["S", "8f", 0, 0.379, 0.5544]], "relaxed_in": "r²SCAN", "starting_structure": "a calculated one from the Materials Project"}, "values": {"has_imaginary_modes": false, "highest_frequency_cm-1": 341, "optical_frequencies_at_gamma_cm-1": [63, 69, 76, 78, 79, 88, 97, 101, 102, 105, 118, 120, 128, 137, 146, 150, 180, 207, 226, 227, 249, 253, 262, 262, 266, 281, 284, 285, 302, 307, 311, 324, 338], "frequencies_at_zone_boundary_cm-1": {"q = (1, 0, 0) ≡ (0, 1, 0)": [26, 40, 61, 65, 70, 74, 76, 80, 83, 84, 98, 99, 103, 117, 120, 126, 147, 148, 150, 188, 207, 225, 226, 250, 254, 263, 263, 273, 273, 286, 288, 296, 320, 325, 333, 338], "q = (0, 0, 1/2)": [34, 34, 49, 49, 78, 78, 82, 82, 102, 102, 103, 103, 116, 116, 132, 132, 148, 148, 151, 151, 227, 227, 256, 256, 262, 262, 268, 268, 285, 285, 299, 299, 316, 316, 339, 339], "q = (1, 0, 1/2) ≡ (0, 1, 1/2)": [53, 53, 59, 59, 78, 78, 81, 81, 98, 98, 100, 100, 110, 110, 120, 120, 148, 148, 160, 160, 225, 225, 255, 255, 263, 263, 265, 265, 278, 278, 299, 299, 322, 322, 338, 338], "q = (1/2, 1/2, 0)": [67, 71, 72, 78, 84, 88, 93, 95, 101, 107, 111, 121, 121, 134, 141, 172, 180, 190, 224, 226, 233, 242, 245, 246, 254, 256, 269, 270, 275, 296, 296, 303, 305, 305, 311, 334], "q = (1/2, 1/2, 1/2)": [72, 72, 82, 82, 92, 92, 100, 100, 106, 106, 121, 121, 126, 126, 145, 145, 186, 186, 226, 226, 237, 237, 252, 252, 261, 261, 269, 269, 279, 279, 303, 303, 308, 308, 320, 320]}, "dispersion_cm-1": {"(ζ, 0, 0)": {"ζ = 0": [0, 0, 0, 63, 69, 78, 79, 84, 88, 97, 102, 103, 105, 118, 120, 128, 137, 146, 180, 207, 226, 227, 249, 253, 261, 262, 266, 281, 284, 285, 302, 304, 307, 311, 324, 338], "ζ = 1/2*": [67, 71, 72, 78, 84, 89, 93, 93, 101, 107, 111, 120, 122, 137, 137, 174, 180, 190, 224, 226, 233, 242, 245, 246, 254, 255, 269, 270, 275, 296, 296, 303, 304, 306, 311, 334], "ζ = 1": [26, 40, 61, 65, 70, 74, 76, 80, 83, 84, 98, 99, 103, 117, 120, 126, 147, 148, 150, 188, 207, 225, 226, 250, 254, 263, 263, 273, 273, 286, 288, 296, 320, 325, 333, 338]}, "(0, ζ, 0)": {"ζ = 0": [0, 0, 0, 63, 69, 76, 78, 79, 88, 97, 101, 102, 105, 118, 120, 128, 146, 150, 162, 180, 207, 226, 227, 249, 253, 262, 263, 266, 281, 284, 289, 302, 311, 324, 334, 338], "ζ = 1/2*": [19, 28, 41, 65, 69, 75, 80, 81, 81, 87, 100, 100, 111, 113, 120, 127, 147, 149, 157, 184, 207, 225, 226, 249, 253, 262, 263, 270, 276, 286, 289, 298, 316, 324, 333, 338], "ζ = 1": [26, 40, 61, 65, 70, 74, 76, 80, 83, 84, 98, 99, 103, 117, 120, 126, 147, 148, 150, 188, 207, 225, 226, 250, 254, 263, 263, 273, 273, 286, 288, 296, 320, 325, 333, 338]}, "(0, 0, ζ)": {"ζ = 0": [0, 0, 0, 66, 69, 76, 78, 79, 97, 101, 102, 105, 118, 120, 128, 137, 138, 146, 150, 180, 226, 227, 249, 253, 262, 263, 266, 281, 284, 285, 295, 302, 307, 324, 336, 338], "ζ = 1/4*": [16, 26, 49, 56, 64, 77, 78, 85, 93, 101, 102, 110, 116, 118, 129, 136, 140, 147, 149, 170, 226, 227, 251, 255, 262, 262, 266, 275, 284, 285, 296, 303, 309, 321, 337, 339], "ζ = 1/2": [34, 34, 49, 49, 78, 78, 82, 82, 102, 102, 103, 103, 116, 116, 132, 132, 148, 148, 151, 151, 227, 227, 256, 256, 262, 262, 268, 268, 285, 285, 299, 299, 316, 316, 339, 339]}}, "density_of_states": {"bin_width_cm-1": 20, "percent_of_modes": [0, 1, 2, 8, 12, 13, 8, 3, 4, 2, 1, 8, 10, 9, 5, 10, 4, 0]}, "mean_frequency_cm-1": 188, "mean_frequency_by_element_cm-1": {"K": 107, "Cu": 130, "Zr": 146, "S": 247}, "debye_temperature_of_the_mean_frequency_K": 360, "widest_gap_cm-1": 0, "zero_point_energy_meV_per_atom": 34.9, "vibrational_free_energy_meV_per_atom": {"50 K": 34, "100 K": 31, "200 K": 13, "298 K": -15, "600 K": -144, "1000 K": -373}, "vibrational_entropy_J_per_K_mol_atoms": {"50 K": 3.3, "100 K": 10.5, "200 K": 23.0, "298 K": 31.9, "600 K": 48.5, "1000 K": 61.1}, "isochoric_heat_capacity_J_per_K_mol_atoms": {"50 K": 6.7, "100 K": 14.4, "200 K": 21.0, "298 K": 23.0, "600 K": 24.4, "1000 K": 24.8}, "isochoric_specific_heat_at_298_K_J_per_g_K": 0.476, "mean_on_site_force_constant_N_per_m": {"K": 29, "Cu": 82, "Zr": 145, "S": 124}, "rms_displacement_along_one_axis_at_298_K_Å": {"K": 0.146, "Cu": 0.112, "Zr": 0.093, "S": 0.091}, "rms_displacement_along_one_axis_at_0_K_Å": {"K": 0.066, "Cu": 0.05, "Zr": 0.041, "S": 0.05}, "rms_displacement_by_axis_at_298_K_Å": {"K": {"a": 0.123, "b": 0.127, "c": 0.181}, "Cu": {"a": 0.117, "b": 0.119, "c": 0.098}, "Zr": {"a": 0.078, "b": 0.106, "c": 0.092}, "S": {"a": 0.086, "b": 0.097, "c": 0.09}}}, "ground_state": {"method": "r²SCAN", "program": "dft", "energy_above_hull_meV_per_atom": 0, "magnetic_order": "none"}, "notes_on_the_results": {"notes": ["The optical frequencies at Γ are without the shift of the longitudinal modes, which takes none above the highest.", "The zone's boundary is listed only where a wave doubles the cell. The softest mode there has 46% of its kinetic energy on Zr, 31% on S and 20% on Cu, and moves the atoms mostly along c. Zr moves furthest.", "The spectrum has no gap wider than 6 cm⁻¹."]}, "run_times": {"this_property": ["r²SCAN single point, 55 runs: from 16 s (12 atoms, 256 k-points) to 55 s (24 atoms, 128 k-points) on 16 vCPUs (AMD EPYC), summing to 33 min.", "r²SCAN DFPT permittivity and Born charges with their ground state (12 atoms, 120 k-points, 675-point k-mesh for the density and further k-points of its own for the field's response): 1.8 min on 16 vCPUs (AMD EPYC).", "phonopy, phonon spectrum and thermal properties from given force constants (12 atoms): 3 s on 4 vCPUs (AMD EPYC).", "phonopy, phonon density of states from given force constants (12 atoms): 3 s on 4 vCPUs (AMD EPYC).", "phonopy, phonon dispersion from given force constants (12 atoms): 3 s on 4 vCPUs (AMD EPYC).", "Together these used 9.2 vCPU-hours."]}}